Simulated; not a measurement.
{"material": "V₂C on α-Ga₂O₃(0001)", "family": "contacts to zinc oxide and gallium oxide", "design": {"semiconductor": "alpha-Ga2O3", "face": "(0001)", "contact": "V2C"}, "name": "V₂C on α-Ga₂O₃(0001)", "semiconductor": "alpha-Ga2O3", "semiconductor_face": "(0001)", "contact": "V2C", "contact_structure": "relaxed from COD 1533881", "contact_space_group": "Pbcn", "spin": "none, so any magnetic order is left out", "terminating_element": null, "segregated_element": null, "method": "Periodic cells of alternating semiconductor and contact, each with two interfaces and its own orientation of the contact, which takes the strain. The learned potential PET-MAD chose each cell's endings and arrangement. Our DFT code then relaxed all but the semiconductor's middle in r²SCAN (PAW, 480 eV). A barrier joins r²SCAN's Fermi level to the bulk's HSE06 band edges through the electrostatic potential in that middle, with spin–orbit coupling in the valence edge. It and the interface energy are means of the cell's two interfaces. The interface energy is against the bulk semiconductor and the strained contact, whose strain energy is the learned potential's, at the chemical potentials given, which are in the middle of any range that is left free, and against the pure element for any added atoms. That with no reservoir has each cell at the potentials that favour it least, of those that the two crystals allow. A relaxation has settled once its forces are under 0.12 eV/Å and the next step promises under 0.03 eV, or once they are under 0.35 eV/Å and two steps have gained under 0.03 eV.", "check_against_measurements": {"summary": "This method failed its comparison with measurements on such contacts. Against published electron barriers of 28 contacts on ZnO and β-Ga₂O₃, it was 0.57 eV off (root mean square), and 0.28 eV too low on average. The difference between two contacts was 0.75 eV off, which is worse than the 0.25 eV of predicting none, as it makes barriers vary with the metal far more than measured ones do. Compounds and interface energies are unchecked. That comparison came before the search was made to favour stoichiometric faces, and a rerun of most of its cases was still worse than predicting none. The calculated gaps of ZnO and β-Ga₂O₃ are only 2.50 and 4.19 eV, against a measured 3.35 (as quoted in Allen's thesis, University of Canterbury, 2008) and 4.88 (as quoted by Mock et al., Physical Review B 96, 245205, 2017), so hole barriers are probably too low. So these values are this method's, and aren't known to be a real contact's.", "properties": {}}, "notes": ["every interface is clean and at 0 K; the search lets the outer 3 to 4 Å of each crystal mix, which for a reactive metal can take up most or all of the contact, as that may be only 11 Å thick", "the search is short and can miss the lowest arrangement, and the barriers have no image lowering or band bending", "the k-mesh is shifted to leave out the zone's centre, so states at a band's very edge aren't sampled; a negative barrier means that the Fermi level lies in the band, and its size is rough", "VASP supplied the band edges' small steps from the k-mesh to the true extrema, and the spin–orbit shift", "in choosing the cells, any more or less O than a stoichiometric face has was priced at whichever end of the semiconductor's range of chemical potentials favours it least"], "caution": "Some of these results are doubtful; see the notes after them.", "electron_barrier_eV": 0.17, "hole_barrier_eV": 4.45, "hse06_band_gap_eV": 4.62, "interface_energy_J_per_m2": 0.04, "interface_energy_with_no_reservoir_J_per_m2": 2.3, "values_are": "means over the cells", "cells_without_a_result": 0, "barrier_standard_error_eV": 0.62, "barrier_standard_error_is": "from the difference between a cell's two interfaces", "chemical_potentials_against_the_elements_eV": {"Ga": -2.59, "O": -1.72, "V": -0.45, "C": -0.9}, "cells": [{"contact_face": "(010)", "contact_strains_percent": [-0.4, -4.3], "area_angstrom2": 43.0, "formula": "C20Ga40O66V47", "electron_barrier_eV": 0.15, "hole_barrier_eV": 4.48, "interface_energy_J_per_m2": -0.22, "rough_electron_barriers_at_the_semiconductors_upper_and_lower_faces_from_the_field_in_its_middle_eV": [1.37, -1.07], "k_mesh": [6, 4, 1], "largest_force_eV_per_angstrom": 0.081, "relaxation_settled": true, "thickest_mixed_layer_angstrom": 0.2, "contact_atoms": 67, "contact_atoms_over_3.6_angstrom_from_the_semiconductors": 38, "structure_from_the_learned_potential": {"lattice_angstrom": [[4.984, 0.0, 0.0], [0.0, 8.633, 0.0], [1.581, 0.833, 41.779]], "species": ["V", "V", "V", "V", "C", "C", "C", "C", "V", "V", "V", "V", "V", "V", "V", "O", "V", "O", "O", "O", "O", "O", "Ga", "Ga", "Ga", "Ga", "O", "O", "O", "O", "O", "O", "Ga", "Ga", "Ga", "Ga", "O", "O", "O", "O", "O", "O", "Ga", "Ga", "Ga", "Ga", "O", "O", "O", "O", "O", "O", "Ga", "Ga", "Ga", "Ga", "O", "O", "O", "O", "O", "O", "Ga", "Ga", "Ga", "Ga", "O", "O", "O", "O", "O", "O", "Ga", "Ga", "Ga", "Ga", "O", "O", "O", "O", "O", "O", "Ga", "Ga", "Ga", "Ga", "O", "O", "O", "O", "O", "O", "Ga", "Ga", "Ga", "Ga", "O", "O", "O", "O", "O", "O", "Ga", "Ga", "Ga", "Ga", "O", "O", "O", "O", "O", "O", "Ga", "Ga", "Ga", "O", "O", "O", "O", "V", "Ga", "O", "V", "O", "V", "V", "V", "V", "C", "C", "V", "C", "C", "V", "V", "V", "V", "V", "V", "V", "V", "C", "C", "C", "C", "V", "V", "V", "V", "V", "V", "V", "V", "C", "C", "C", "C", "V", "V", "V", "V", "V", "V", "V", "V", "C", "C", "C", "C", "V", "V", "V", "V"], "cartesian_positions_angstrom": [[4.987, 4.915, -15.695], [5.004, 0.597, -15.684], [1.755, 7.181, -15.676], [1.729, 2.851, -15.675], [3.386, 6.071, -15.634], [3.372, 1.734, -15.607], [0.83, 3.835, -14.198], [0.902, 8.209, -14.17], [2.566, 0.649, -14.131], [2.455, 5.085, -14.124], [4.233, 7.085, -14.102], [4.141, 2.709, -14.018], [4.883, 5.001, -12.973], [0.091, 0.819, -12.912], [1.75, 7.087, -12.824], [3.265, 4.027, -12.727], [1.679, 2.88, -12.699], [3.275, 1.514, -12.44], [0.062, 6.64, -11.887], [0.939, 1.583, -11.299], [0.677, 4.073, -11.296], [2.585, 7.714, -11.165], [2.583, 0.916, -10.668], [0.112, 5.622, -10.309], [0.172, 2.779, -9.914], [2.558, 7.146, -9.413], [4.019, 1.315, -9.364], [4.203, 4.351, -9.159], [1.575, 5.663, -9.061], [4.35, 6.993, -9.013], [1.775, 2.722, -8.974], [1.714, 0.11, -8.962], [2.548, 4.227, -8.161], [4.957, 0.028, -8.149], [2.429, 1.453, -7.615], [0.019, 5.743, -7.438], [3.446, 8.624, -6.872], [3.23, 5.633, -6.83], [3.28, 2.97, -6.81], [0.705, 1.31, -6.798], [0.791, 7.324, -6.784], [0.986, 4.29, -6.775], [-0.012, 2.867, -5.892], [2.505, 7.203, -5.882], [5.0, 0.011, -5.298], [2.478, 4.309, -5.296], [1.755, 8.515, -4.544], [4.212, 1.564, -4.538], [1.511, 2.86, -4.539], [4.227, 4.202, -4.551], [1.729, 5.887, -4.539], [4.019, 7.188, -4.564], [2.492, 1.439, -3.657], [0.0, 5.755, -3.657], [0.0, 2.878, -3.064], [2.492, 7.194, -3.064], [0.757, 4.445, -2.24], [3.249, 2.75, -2.24], [0.979, 1.439, -2.24], [3.249, 0.128, -2.24], [0.757, 7.066, -2.24], [3.471, 5.755, -2.24], [2.492, 4.316, -1.417], [0.0, 0.0, -1.417], [2.492, 1.439, -0.823], [0.0, 5.755, -0.823], [4.228, 1.311, 0.0], [1.736, 3.006, 0.0], [4.005, 4.316, 0.0], [1.736, 5.627, 0.0], [4.228, 7.322, 0.0], [1.513, 8.633, 0.0], [0.0, 2.878, 0.823], [2.492, 7.194, 0.823], [2.492, 4.316, 1.417], [4.984, 8.633, 1.417], [3.249, 5.884, 2.24], [0.757, 4.188, 2.24], [3.471, 2.878, 2.24], [0.757, 1.567, 2.24], [3.249, 8.505, 2.24], [0.979, 7.194, 2.24], [0.0, 5.755, 3.064], [2.492, 1.439, 3.064], [0.0, 2.878, 3.657], [2.492, 7.194, 3.657], [1.731, 2.77, 4.498], [4.238, 4.438, 4.541], [1.511, 5.764, 4.526], [4.223, 7.048, 4.502], [1.734, 0.127, 4.459], [4.016, 1.442, 4.498], [2.491, 4.345, 5.329], [4.99, 8.603, 5.281], [-0.019, 5.801, 5.958], [2.515, 1.4, 5.842], [0.799, 1.316, 6.644], [0.821, 7.339, 6.755], [3.479, 0.016, 6.733], [3.143, 3.041, 6.739], [3.249, 5.636, 6.853], [0.925, 4.329, 6.839], [4.911, 2.839, 7.226], [2.52, 7.22, 7.82], [0.078, 8.677, 8.05], [2.45, 4.362, 8.265], [4.322, 1.738, 8.716], [4.067, 7.409, 8.989], [1.696, 8.614, 9.038], [1.696, 5.878, 9.068], [4.12, 4.378, 9.291], [1.655, 2.876, 9.258], [2.689, 1.361, 9.624], [-0.01, 6.006, 9.716], [4.955, 2.925, 10.174], [3.789, 1.694, 11.124], [0.609, 4.046, 11.526], [4.773, 6.622, 11.544], [0.866, 0.768, 12.566], [0.615, 7.642, 12.789], [3.954, 5.494, 12.95], [2.349, 6.997, 13.063], [4.106, 1.454, 13.036], [2.526, 2.614, 13.136], [1.023, 3.734, 13.166], [3.349, 8.021, 14.359], [1.62, 1.429, 14.375], [1.586, 5.755, 14.416], [4.911, 6.849, 14.409], [4.995, 2.558, 14.447], [3.35, 3.621, 14.525], [2.445, 0.386, 15.884], [2.472, 4.741, 15.939], [4.092, 1.5, 15.944], [0.828, 7.895, 15.977], [4.089, 5.887, 15.984], [0.845, 3.584, 16.0], [1.595, 1.526, 17.311], [1.58, 5.854, 17.33], [3.34, 3.606, 17.343], [3.332, 7.909, 17.316], [4.95, 4.73, 17.401], [4.96, 0.395, 17.381], [2.462, 2.556, 18.838], [2.464, 6.884, 18.846], [0.844, 3.684, 18.896], [0.846, 8.004, 18.895], [4.085, 1.44, 18.882], [4.08, 5.759, 18.908], [1.59, 1.438, 20.25], [1.591, 5.759, 20.259], [3.334, 3.686, 20.254], [3.338, 8.009, 20.254], [4.954, 2.56, 20.304], [4.956, 6.882, 20.311], [2.462, 4.721, 21.766], [2.463, 0.409, 21.764], [4.083, 1.533, 21.818], [4.084, 5.848, 21.823], [0.842, 3.597, 21.818], [0.844, 7.917, 21.819], [1.59, 1.532, 23.179], [1.589, 5.844, 23.178], [3.334, 3.604, 23.181], [3.337, 7.919, 23.174], [4.955, 4.719, 23.235], [4.954, 0.409, 23.231], [2.46, 2.569, 24.684], [2.467, 6.884, 24.678], [0.833, 3.691, 24.761], [0.853, 8.013, 24.739], [4.083, 1.444, 24.749], [4.081, 5.754, 24.753]]}, "structure_relaxed_in_r2scan": {"lattice_angstrom": [[4.984, 0.0, 0.0], [0.0, 8.633, 0.0], [1.659, 0.691, 41.848]], "species": ["V", "V", "V", "V", "C", "C", "C", "C", "V", "V", "V", "V", "V", "V", "V", "O", "V", "O", "O", "O", "O", "O", "Ga", "Ga", "Ga", "Ga", "O", "O", "O", "O", "O", "O", "Ga", "Ga", "Ga", "Ga", "O", "O", "O", "O", "O", "O", "Ga", "Ga", "Ga", "Ga", "O", "O", "O", "O", "O", "O", "Ga", "Ga", "Ga", "Ga", "O", "O", "O", "O", "O", "O", "Ga", "Ga", "Ga", "Ga", "O", "O", "O", "O", "O", "O", "Ga", "Ga", "Ga", "Ga", "O", "O", "O", "O", "O", "O", "Ga", "Ga", "Ga", "Ga", "O", "O", "O", "O", "O", "O", "Ga", "Ga", "Ga", "Ga", "O", "O", "O", "O", "O", "O", "Ga", "Ga", "Ga", "Ga", "O", "O", "O", "O", "O", "O", "Ga", "Ga", "Ga", "O", "O", "O", "O", "V", "Ga", "O", "V", "O", "V", "V", "V", "V", "C", "C", "V", "C", "C", "V", "V", "V", "V", "V", "V", "V", "V", "C", "C", "C", "C", "V", "V", "V", "V", "V", "V", "V", "V", "C", "C", "C", "C", "V", "V", "V", "V", "V", "V", "V", "V", "C", "C", "C", "C", "V", "V", "V", "V"], "cartesian_positions_angstrom": [[4.886, 5.043, -15.792], [4.933, 0.74, -15.782], [1.64, 7.326, -15.81], [1.623, 2.993, -15.723], [3.253, 6.175, -15.782], [3.29, 1.882, -15.69], [0.728, 4.026, -14.23], [0.836, 8.328, -14.258], [2.532, 0.782, -14.223], [2.354, 5.23, -14.226], [4.127, 7.254, -14.364], [4.085, 2.863, -14.084], [4.788, 5.244, -12.978], [0.029, 0.957, -13.016], [1.678, 7.185, -12.929], [3.191, 4.19, -12.843], [1.619, 2.947, -12.793], [3.253, 1.637, -12.468], [0.337, 6.587, -11.679], [0.92, 1.574, -11.34], [0.544, 4.03, -11.27], [2.725, 7.755, -11.241], [2.594, 0.926, -10.756], [0.192, 5.534, -10.207], [0.179, 2.722, -9.933], [2.592, 7.142, -9.531], [4.006, 1.299, -9.311], [4.275, 4.34, -8.99], [1.65, 5.67, -8.985], [4.342, 6.955, -8.941], [1.777, 2.728, -8.957], [1.725, 0.071, -8.964], [2.567, 4.208, -8.129], [4.977, -0.01, -8.167], [2.458, 1.421, -7.67], [0.006, 5.713, -7.427], [3.47, 8.618, -6.82], [3.246, 5.598, -6.717], [3.273, 2.939, -6.766], [0.732, 1.286, -6.781], [0.78, 7.296, -6.724], [1.0, 4.286, -6.707], [-0.001, 2.842, -5.906], [2.508, 7.197, -5.886], [5.0, -0.001, -5.322], [2.486, 4.307, -5.284], [1.749, 8.508, -4.508], [4.229, 1.553, -4.504], [1.513, 2.86, -4.5], [4.229, 4.18, -4.497], [1.737, 5.883, -4.483], [4.012, 7.195, -4.514], [2.492, 1.439, -3.657], [0.0, 5.755, -3.657], [0.0, 2.878, -3.064], [2.492, 7.194, -3.064], [0.757, 4.445, -2.24], [3.249, 2.75, -2.24], [0.979, 1.439, -2.24], [3.249, 0.128, -2.24], [0.757, 7.066, -2.24], [3.471, 5.755, -2.24], [2.492, 4.316, -1.417], [0.0, 0.0, -1.417], [2.492, 1.439, -0.823], [0.0, 5.755, -0.823], [4.228, 1.311, 0.0], [1.736, 3.006, 0.0], [4.005, 4.316, 0.0], [1.736, 5.627, 0.0], [4.228, 7.322, 0.0], [1.513, 8.633, 0.0], [0.0, 2.878, 0.823], [2.492, 7.194, 0.823], [2.492, 4.316, 1.417], [4.984, 8.633, 1.417], [3.249, 5.884, 2.24], [0.757, 4.188, 2.24], [3.471, 2.878, 2.24], [0.757, 1.567, 2.24], [3.249, 8.505, 2.24], [0.979, 7.194, 2.24], [0.0, 5.755, 3.064], [2.492, 1.439, 3.064], [0.0, 2.878, 3.657], [2.492, 7.194, 3.657], [1.745, 2.77, 4.463], [4.233, 4.446, 4.491], [1.515, 5.758, 4.485], [4.233, 7.055, 4.47], [1.74, 0.133, 4.433], [4.016, 1.434, 4.463], [2.498, 4.344, 5.332], [5.002, 8.608, 5.288], [-0.011, 5.801, 5.957], [2.534, 1.412, 5.859], [0.802, 1.322, 6.616], [0.832, 7.343, 6.708], [3.488, -0.003, 6.696], [3.21, 3.037, 6.707], [3.246, 5.635, 6.79], [0.952, 4.326, 6.762], [4.974, 2.846, 7.323], [2.526, 7.209, 7.822], [0.066, 8.647, 8.048], [2.467, 4.376, 8.238], [4.301, 1.68, 8.711], [4.091, 7.333, 8.937], [1.704, 8.61, 8.984], [1.685, 5.873, 9.013], [4.135, 4.36, 9.206], [1.565, 2.864, 9.07], [2.639, 1.394, 9.58], [0.022, 5.983, 9.814], [4.912, 2.932, 10.191], [3.644, 1.828, 11.082], [0.696, 4.098, 11.392], [4.801, 6.666, 11.557], [0.665, 0.839, 12.393], [0.721, 7.751, 12.884], [4.011, 5.548, 12.953], [2.344, 6.883, 12.992], [4.003, 1.477, 13.022], [2.427, 2.593, 13.114], [0.956, 3.733, 13.108], [3.266, 8.031, 14.343], [1.529, 1.384, 14.305], [1.588, 5.722, 14.405], [4.891, 6.838, 14.393], [4.929, 2.567, 14.403], [3.276, 3.643, 14.475], [2.406, 0.398, 15.857], [2.431, 4.732, 15.93], [4.052, 1.522, 15.932], [0.779, 7.9, 15.936], [4.059, 5.88, 15.96], [0.789, 3.571, 15.972], [1.564, 1.524, 17.274], [1.549, 5.85, 17.299], [3.289, 3.6, 17.314], [3.275, 7.908, 17.278], [4.913, 4.724, 17.368], [4.912, 0.395, 17.341], [2.42, 2.554, 18.816], [2.428, 6.884, 18.818], [0.798, 3.691, 18.881], [0.797, 8.009, 18.868], [4.055, 1.43, 18.863], [4.052, 5.755, 18.878], [1.562, 1.427, 20.22], [1.568, 5.745, 20.217], [3.288, 3.689, 20.22], [3.292, 8.011, 20.22], [4.919, 2.558, 20.274], [4.923, 6.879, 20.276], [2.433, 4.717, 21.743], [2.429, 0.408, 21.743], [4.058, 1.536, 21.798], [4.062, 5.848, 21.799], [0.805, 3.586, 21.801], [0.8, 7.909, 21.795], [1.573, 1.536, 23.152], [1.564, 5.847, 23.136], [3.297, 3.589, 23.153], [3.295, 7.909, 23.138], [4.928, 4.709, 23.202], [4.922, 0.414, 23.196], [2.446, 2.575, 24.679], [2.427, 6.87, 24.646], [0.807, 3.693, 24.744], [0.808, 8.001, 24.693], [4.08, 1.443, 24.737], [4.043, 5.738, 24.711]]}}, {"contact_face": "(011)", "contact_strains_percent": [-1.8, -4.3], "area_angstrom2": 64.5, "formula": "C27Ga54O88V63", "electron_barrier_eV": 0.19, "hole_barrier_eV": 4.43, "interface_energy_J_per_m2": 0.31, "rough_electron_barriers_at_the_semiconductors_upper_and_lower_faces_from_the_field_in_its_middle_eV": [0.45, -0.06], "depth_of_the_deepest_atom_whose_bonding_differs_from_the_bulks_angstrom": 5.1, "k_mesh": [4, 4, 1], "largest_force_eV_per_angstrom": 0.117, "relaxation_settled": true, "thickest_mixed_layer_angstrom": 1.2, "contact_atoms": 90, "contact_atoms_over_3.6_angstrom_from_the_semiconductors": 48, "structure_from_the_learned_potential": {"lattice_angstrom": [[0.0, 8.633, 0.0], [-7.476, -4.317, 0.0], [-0.356, -1.965, 36.838]], "species": ["V", "V", "V", "V", "C", "C", "V", "V", "V", "V", "C", "C", "V", "V", "V", "C", "O", "V", "V", "V", "V", "V", "O", "V", "O", "O", "O", "O", "O", "O", "O", "Ga", "Ga", "Ga", "Ga", "Ga", "Ga", "O", "O", "O", "O", "O", "O", "O", "O", "O", "Ga", "Ga", "Ga", "Ga", "Ga", "Ga", "O", "O", "O", "O", "O", "O", "O", "O", "O", "Ga", "Ga", "Ga", "Ga", "Ga", "Ga", "O", "O", "O", "O", "O", "O", "O", "O", "O", "Ga", "Ga", "Ga", "Ga", "Ga", "Ga", "O", "O", "O", "O", "O", "O", "O", "O", "O", "Ga", "Ga", "Ga", "Ga", "Ga", "Ga", "O", "O", "O", "O", "O", "O", "O", "O", "O", "Ga", "Ga", "Ga", "Ga", "Ga", "Ga", "O", "O", "O", "O", "O", "O", "O", "O", "O", "Ga", "Ga", "Ga", "Ga", "Ga", "Ga", "O", "O", "O", "O", "O", "O", "O", "O", "O", "Ga", "Ga", "Ga", "Ga", "Ga", "Ga", "O", "O", "O", "O", "O", "O", "O", "O", "O", "Ga", "Ga", "Ga", "Ga", "Ga", "O", "Ga", "O", "O", "O", "O", "V", "V", "O", "O", "V", "V", "V", "V", "V", "C", "C", "V", "V", "V", "C", "C", "V", "V", "V", "V", "C", "C", "V", "V", "V", "V", "C", "C", "V", "V", "V", "V", "C", "C", "V", "V", "V", "V", "C", "C", "V", "V", "V", "V", "C", "C", "V", "V", "V", "V", "C", "C", "V", "V", "V", "V", "C", "C", "V", "V", "V", "V", "C", "C", "V", "V", "V", "V", "C", "C"], "cartesian_positions_angstrom": [[-2.661, 5.65, -13.735], [-6.395, 3.5, -13.751], [-1.598, -0.524, -13.29], [-5.34, -2.745, -13.291], [-7.073, -1.882, -13.062], [-3.365, 0.353, -13.008], [-1.287, 3.411, -12.731], [-5.102, 1.255, -12.696], [-0.284, 5.749, -12.424], [-3.999, 3.538, -12.384], [-2.055, 6.537, -12.02], [-5.799, 4.38, -12.008], [-7.596, -3.396, -11.834], [-3.806, -1.155, -11.814], [-6.325, -0.816, -11.548], [-2.525, 3.235, -11.178], [-6.333, 1.092, -11.19], [-2.686, 1.252, -11.299], [-2.547, 5.122, -10.697], [-6.275, 2.986, -10.667], [-1.364, 7.642, -10.583], [-5.103, 5.485, -10.55], [-3.225, -0.301, -10.2], [-1.064, 2.808, -9.999], [-1.016, 0.894, -10.058], [-6.563, -1.735, -10.014], [-0.281, 6.964, -9.11], [-3.676, 5.526, -9.083], [-5.878, 4.275, -9.256], [-1.13, 4.518, -9.119], [-2.705, 2.39, -8.801], [-4.846, 0.598, -9.095], [-2.651, 4.179, -8.013], [-7.35, 4.245, -8.093], [-4.866, 5.849, -7.532], [-0.136, 5.662, -7.658], [-2.537, 1.48, -7.2], [-1.498, -0.004, -6.93], [-6.694, -2.861, -7.091], [-4.158, -1.253, -6.842], [-4.097, 4.3, -6.759], [-6.616, 0.033, -6.814], [-1.818, 5.643, -6.786], [-6.777, 3.002, -6.714], [-1.735, 3.054, -6.565], [-4.277, 1.407, -6.707], [0.056, 2.898, -5.919], [-2.527, -1.448, -5.913], [-5.048, 2.89, -5.855], [-5.016, 0.028, -5.533], [-7.503, -4.39, -5.24], [-2.457, 4.316, -5.19], [-3.236, -0.1, -4.593], [-0.751, 1.529, -4.58], [-3.483, 2.896, -4.465], [-5.762, 4.221, -4.529], [-3.264, 5.878, -4.505], [-5.938, -1.453, -4.601], [-0.733, 4.183, -4.444], [-5.762, 1.572, -4.516], [-1.021, 7.159, -4.523], [-2.492, 1.439, -3.657], [-4.984, -2.878, -3.657], [0.0, 5.755, -3.657], [0.0, 2.878, -3.064], [-2.492, -1.439, -3.064], [-4.984, 2.878, -3.064], [-6.72, 0.128, -2.24], [-1.736, 2.75, -2.24], [-6.498, -2.878, -2.24], [-1.736, 0.128, -2.24], [-4.228, -1.567, -2.24], [-1.513, 5.755, -2.24], [-4.228, 4.445, -2.24], [-6.72, 2.75, -2.24], [-4.005, 1.439, -2.24], [-4.984, 0.0, -1.417], [-7.476, -4.316, -1.417], [-2.492, 4.316, -1.417], [-2.492, 1.439, -0.823], [-4.984, 5.755, -0.823], [-7.476, 1.439, -0.823], [-0.757, 1.311, 0.0], [-5.741, -1.311, 0.0], [-0.979, 4.316, 0.0], [-3.249, 5.627, 0.0], [-0.757, 7.322, 0.0], [-3.471, 0.0, 0.0], [-5.741, 1.311, 0.0], [-3.249, 3.006, 0.0], [-5.963, 4.316, 0.0], [0.0, 2.878, 0.823], [-2.492, -1.439, 0.823], [-4.984, 2.878, 0.823], [-4.984, 0.0, 1.417], [-7.476, -4.316, 1.417], [-2.492, 4.316, 1.417], [-4.228, 1.567, 2.24], [-6.72, -0.128, 2.24], [-4.005, -1.439, 2.24], [-6.72, -2.75, 2.24], [-1.736, -0.128, 2.24], [-6.498, 2.878, 2.24], [-1.736, 5.884, 2.24], [-4.228, 4.188, 2.24], [-1.513, 2.878, 2.24], [-2.492, 1.439, 3.064], [-4.984, -2.878, 3.064], [0.0, 5.755, 3.064], [0.0, 2.878, 3.657], [-2.492, -1.439, 3.657], [-4.984, 2.878, 3.657], [-5.747, -1.56, 4.536], [-3.254, 0.126, 4.532], [-5.947, 1.435, 4.532], [-0.759, 7.064, 4.491], [-5.733, 4.452, 4.504], [-0.98, 1.447, 4.522], [-3.25, 2.738, 4.53], [-0.751, 4.428, 4.511], [-3.468, 5.776, 4.527], [-4.98, -0.007, 5.336], [-7.477, -4.318, 5.259], [-2.488, 4.323, 5.303], [-2.501, 1.425, 5.906], [-4.974, -2.848, 5.897], [0.001, 5.745, 5.866], [-3.996, 4.3, 6.697], [-6.74, 3.006, 6.706], [-1.67, 5.585, 6.755], [-6.72, -2.985, 6.757], [-1.572, -0.006, 6.777], [-4.236, -1.274, 6.834], [-6.521, 0.033, 6.823], [-1.752, 2.974, 6.827], [-4.23, 1.33, 6.857], [-5.019, 2.924, 7.466], [-0.003, 2.883, 7.594], [-2.459, 7.115, 7.6], [-0.005, 0.025, 8.062], [-5.032, 0.065, 8.2], [-2.534, 4.216, 8.158], [-3.197, 5.817, 8.808], [-5.684, 4.184, 8.858], [-0.981, 7.337, 8.96], [-0.787, 1.53, 9.002], [-6.04, -1.386, 9.048], [-5.879, 1.55, 9.165], [-0.855, 4.079, 9.186], [-3.524, 2.843, 9.167], [-3.528, -0.015, 9.406], [-0.245, 5.773, 9.507], [-4.896, -2.806, 9.576], [-2.454, 1.42, 9.824], [-5.105, 2.957, 10.373], [-7.478, -1.683, 10.535], [-6.514, -3.247, 11.001], [-3.661, -0.992, 11.133], [-0.468, 6.063, 11.349], [-2.882, 4.738, 11.448], [-1.746, 2.228, 11.421], [-1.941, -0.235, 11.604], [-0.035, 8.067, 11.606], [-4.607, 5.383, 12.021], [-6.895, -0.822, 12.152], [-4.693, 0.323, 12.262], [-6.53, 1.141, 12.539], [-2.797, 3.33, 12.637], [-1.871, 5.715, 12.773], [-5.505, 3.35, 13.054], [-1.54, 0.884, 13.264], [-3.556, -2.043, 13.254], [-7.183, -4.13, 13.281], [-5.291, -1.145, 13.434], [-0.469, 3.414, 13.824], [-4.178, 1.177, 13.921], [-0.337, 5.351, 14.067], [-3.994, 3.114, 14.234], [-0.21, 7.281, 14.502], [-3.946, 5.085, 14.572], [-2.772, -1.145, 14.804], [-6.46, -3.278, 14.828], [-2.602, 0.803, 15.04], [-6.432, -1.295, 15.077], [-6.242, 0.671, 15.332], [-2.464, 2.742, 15.374], [-1.425, 5.261, 15.81], [-5.157, 3.094, 15.885], [-3.199, 6.09, 16.128], [-6.938, 3.926, 16.108], [-4.943, -1.613, 16.403], [-1.195, 0.514, 16.412], [-3.851, 0.691, 16.702], [-0.122, 2.858, 16.693], [-5.596, 1.578, 17.059], [-1.854, 3.757, 17.047], [-3.622, 4.581, 17.322], [-7.372, 2.414, 17.304], [-2.563, 7.057, 17.771], [-6.303, 4.901, 17.77], [-6.136, -1.783, 18.001], [-2.4, 0.372, 18.01], [-6.06, 0.169, 18.349], [-2.315, 2.326, 18.34], [-1.117, 4.721, 18.648], [-4.854, 2.564, 18.656], [-4.782, 4.526, 18.989], [-1.045, 6.678, 18.982], [-4.621, -2.155, 19.236], [-0.88, -0.003, 19.226], [-3.548, 0.304, 19.692], [-7.287, -1.85, 19.683], [-1.582, 3.298, 19.939], [-5.318, 1.14, 19.943], [-3.314, 4.213, 20.28], [-7.053, 2.052, 20.271], [-2.256, 6.525, 20.58], [-5.988, 4.367, 20.578], [-3.985, -1.196, 20.921], [-0.247, 0.962, 20.894], [-2.013, 1.799, 21.158], [-5.749, -0.356, 21.166], [-0.952, 4.26, 21.622], [-4.685, 2.106, 21.623], [-4.529, 4.058, 21.876], [-0.791, 6.209, 21.864], [-4.455, 6.017, 22.223], [-0.706, 8.168, 22.185], [-6.974, -2.381, 22.479], [-3.236, -0.221, 22.513], [-3.16, 1.734, 22.838], [-6.898, -0.418, 22.828]]}, "structure_relaxed_in_r2scan": {"lattice_angstrom": [[0.0, 8.633, 0.0], [-7.476, -4.317, 0.0], [-0.303, -1.89, 36.874]], "species": ["V", "V", "V", "V", "C", "C", "V", "V", "V", "V", "C", "C", "V", "V", "V", "C", "O", "V", "V", "V", "V", "V", "O", "V", "O", "O", "O", "O", "O", "O", "O", "Ga", "Ga", "Ga", "Ga", "Ga", "Ga", "O", "O", "O", "O", "O", "O", "O", "O", "O", "Ga", "Ga", "Ga", "Ga", "Ga", "Ga", "O", "O", "O", "O", "O", "O", "O", "O", "O", "Ga", "Ga", "Ga", "Ga", "Ga", "Ga", "O", "O", "O", "O", "O", "O", "O", "O", "O", "Ga", "Ga", "Ga", "Ga", "Ga", "Ga", "O", "O", "O", "O", "O", "O", "O", "O", "O", "Ga", "Ga", "Ga", "Ga", "Ga", "Ga", "O", "O", "O", "O", "O", "O", "O", "O", "O", "Ga", "Ga", "Ga", "Ga", "Ga", "Ga", "O", "O", "O", "O", "O", "O", "O", "O", "O", "Ga", "Ga", "Ga", "Ga", "Ga", "Ga", "O", "O", "O", "O", "O", "O", "O", "O", "O", "Ga", "Ga", "Ga", "Ga", "Ga", "Ga", "O", "O", "O", "O", "O", "O", "O", "O", "O", "Ga", "Ga", "Ga", "Ga", "Ga", "O", "Ga", "O", "O", "O", "O", "V", "V", "O", "O", "V", "V", "V", "V", "V", "C", "C", "V", "V", "V", "C", "C", "V", "V", "V", "V", "C", "C", "V", "V", "V", "V", "C", "C", "V", "V", "V", "V", "C", "C", "V", "V", "V", "V", "C", "C", "V", "V", "V", "V", "C", "C", "V", "V", "V", "V", "C", "C", "V", "V", "V", "V", "C", "C", "V", "V", "V", "V", "C", "C", "V", "V", "V", "V", "C", "C"], "cartesian_positions_angstrom": [[-2.65, 5.681, -13.778], [-6.383, 3.516, -13.764], [-1.594, -0.497, -13.364], [-5.318, -2.72, -13.334], [-7.05, -1.853, -13.113], [-3.364, 0.377, -13.092], [-1.26, 3.469, -12.759], [-5.079, 1.328, -12.726], [-0.297, 5.773, -12.454], [-3.974, 3.58, -12.376], [-2.052, 6.613, -12.069], [-5.792, 4.411, -12.007], [-7.577, -3.371, -11.922], [-3.811, -1.124, -11.865], [-6.32, -0.764, -11.593], [-2.477, 3.282, -11.186], [-6.343, 1.119, -11.248], [-2.607, 1.315, -11.522], [-2.645, 5.222, -10.755], [-6.291, 3.021, -10.635], [-1.369, 7.738, -10.645], [-5.105, 5.554, -10.567], [-3.318, -0.027, -10.283], [-1.01, 2.84, -10.03], [-0.999, 0.98, -10.123], [-6.492, -1.653, -10.037], [-0.349, 7.021, -9.088], [-3.629, 5.517, -9.043], [-5.898, 4.407, -9.177], [-1.063, 4.484, -9.029], [-2.74, 2.404, -8.741], [-4.439, 1.602, -9.531], [-2.613, 4.229, -7.986], [-7.365, 4.237, -8.064], [-4.9, 5.8, -7.568], [-0.104, 5.642, -7.717], [-2.542, 1.479, -7.138], [-1.507, -0.002, -6.868], [-6.708, -2.898, -6.964], [-4.191, -1.342, -6.756], [-4.072, 4.294, -6.71], [-6.612, 0.046, -6.764], [-1.779, 5.63, -6.733], [-6.77, 3.005, -6.686], [-1.723, 3.038, -6.532], [-4.276, 1.392, -6.67], [0.064, 2.91, -5.904], [-2.531, -1.468, -5.908], [-5.054, 2.879, -5.851], [-5.023, 0.006, -5.562], [-7.497, -4.374, -5.254], [-2.463, 4.321, -5.197], [-3.239, -0.11, -4.557], [-0.748, 1.527, -4.526], [-3.476, 2.9, -4.433], [-5.764, 4.216, -4.491], [-3.251, 5.872, -4.455], [-5.955, -1.444, -4.541], [-0.75, 4.183, -4.409], [-5.753, 1.571, -4.48], [-1.012, 7.177, -4.488], [-2.492, 1.439, -3.657], [-4.984, -2.878, -3.657], [0.0, 5.755, -3.657], [0.0, 2.878, -3.064], [-2.492, -1.439, -3.064], [-4.984, 2.878, -3.064], [-6.72, 0.128, -2.24], [-1.736, 2.75, -2.24], [-6.498, -2.878, -2.24], [-1.736, 0.128, -2.24], [-4.228, -1.567, -2.24], [-1.513, 5.755, -2.24], [-4.228, 4.445, -2.24], [-6.72, 2.75, -2.24], [-4.005, 1.439, -2.24], [-4.984, 0.0, -1.417], [-7.476, -4.316, -1.417], [-2.492, 4.316, -1.417], [-2.492, 1.439, -0.823], [-4.984, 5.755, -0.823], [-7.476, 1.439, -0.823], [-0.757, 1.311, 0.0], [-5.741, -1.311, 0.0], [-0.979, 4.316, 0.0], [-3.249, 5.627, 0.0], [-0.757, 7.322, 0.0], [-3.471, 0.0, 0.0], [-5.741, 1.311, 0.0], [-3.249, 3.006, 0.0], [-5.963, 4.316, 0.0], [0.0, 2.878, 0.823], [-2.492, -1.439, 0.823], [-4.984, 2.878, 0.823], [-4.984, 0.0, 1.417], [-7.476, -4.316, 1.417], [-2.492, 4.316, 1.417], [-4.228, 1.567, 2.24], [-6.72, -0.128, 2.24], [-4.005, -1.439, 2.24], [-6.72, -2.75, 2.24], [-1.736, -0.128, 2.24], [-6.498, 2.878, 2.24], [-1.736, 5.884, 2.24], [-4.228, 4.188, 2.24], [-1.513, 2.878, 2.24], [-2.492, 1.439, 3.064], [-4.984, -2.878, 3.064], [0.0, 5.755, 3.064], [0.0, 2.878, 3.657], [-2.492, -1.439, 3.657], [-4.984, 2.878, 3.657], [-5.744, -1.561, 4.495], [-3.261, 0.132, 4.49], [-5.952, 1.424, 4.487], [-0.751, 7.072, 4.44], [-5.746, 4.454, 4.458], [-0.988, 1.442, 4.477], [-3.244, 2.741, 4.486], [-0.756, 4.434, 4.468], [-3.475, 5.765, 4.483], [-4.982, -0.013, 5.343], [-7.483, -4.315, 5.267], [-2.489, 4.326, 5.321], [-2.513, 1.434, 5.908], [-4.975, -2.867, 5.91], [0.003, 5.748, 5.861], [-4.014, 4.264, 6.653], [-6.733, 3.006, 6.648], [-1.685, 5.604, 6.672], [-6.738, -2.98, 6.702], [-1.576, -0.014, 6.709], [-4.241, -1.269, 6.764], [-6.526, 0.017, 6.78], [-1.758, 3.004, 6.761], [-4.246, 1.317, 6.805], [-5.032, 2.894, 7.511], [-0.021, 2.881, 7.596], [-2.468, 7.114, 7.579], [-0.02, 0.04, 8.059], [-5.054, 0.065, 8.214], [-2.543, 4.195, 8.182], [-3.228, 5.815, 8.716], [-5.723, 4.181, 8.788], [-0.997, 7.32, 8.888], [-0.836, 1.553, 8.9], [-6.039, -1.407, 9.018], [-5.872, 1.581, 9.116], [-0.828, 4.123, 9.1], [-3.511, 2.811, 9.114], [-3.523, -0.042, 9.334], [-0.223, 5.804, 9.518], [-4.884, -2.844, 9.595], [-2.423, 1.366, 9.882], [-5.028, 3.145, 10.42], [-7.467, -1.637, 10.531], [-6.729, -3.324, 10.89], [-3.662, -0.932, 11.14], [-0.442, 6.163, 11.346], [-2.681, 4.831, 11.38], [-1.711, 2.35, 11.372], [-1.986, -0.071, 11.486], [-0.044, 8.128, 11.64], [-4.363, 5.426, 11.954], [-6.827, -0.746, 12.091], [-4.665, 0.466, 12.214], [-6.46, 1.245, 12.53], [-2.671, 3.422, 12.652], [-1.79, 5.718, 12.822], [-5.44, 3.509, 13.034], [-1.507, 0.932, 13.262], [-3.462, -1.977, 13.276], [-7.145, -4.021, 13.303], [-5.196, -1.06, 13.411], [-0.368, 3.499, 13.858], [-4.118, 1.251, 13.911], [-0.242, 5.428, 14.089], [-3.909, 3.178, 14.2], [-0.153, 7.35, 14.534], [-3.89, 5.153, 14.595], [-2.678, -1.068, 14.812], [-6.396, -3.208, 14.851], [-2.53, 0.885, 15.043], [-6.329, -1.225, 15.062], [-6.142, 0.738, 15.334], [-2.377, 2.822, 15.378], [-1.346, 5.348, 15.824], [-5.075, 3.183, 15.861], [-3.124, 6.156, 16.121], [-6.865, 3.989, 16.112], [-4.858, -1.535, 16.396], [-1.112, 0.604, 16.42], [-3.772, 0.785, 16.691], [-0.047, 2.952, 16.693], [-5.521, 1.663, 17.05], [-1.786, 3.834, 17.05], [-3.554, 4.644, 17.33], [-7.302, 2.475, 17.309], [-2.508, 7.139, 17.774], [-6.249, 4.982, 17.773], [-6.059, -1.71, 17.995], [-2.32, 0.446, 18.002], [-5.981, 0.243, 18.347], [-2.245, 2.402, 18.35], [-1.053, 4.808, 18.644], [-4.79, 2.646, 18.641], [-4.723, 4.609, 18.995], [-0.981, 6.767, 18.99], [-4.538, -2.077, 19.231], [-0.8, 0.078, 19.23], [-3.472, 0.41, 19.693], [-7.216, -1.746, 19.683], [-1.512, 3.381, 19.938], [-5.244, 1.22, 19.94], [-3.249, 4.293, 20.286], [-6.984, 2.13, 20.28], [-2.196, 6.606, 20.574], [-5.933, 4.438, 20.577], [-3.922, -1.101, 20.916], [-0.185, 1.061, 20.898], [-1.955, 1.879, 21.162], [-5.692, -0.282, 21.162], [-0.9, 4.354, 21.621], [-4.63, 2.185, 21.633], [-4.47, 4.138, 21.868], [-0.722, 6.298, 21.861], [-4.395, 6.105, 22.229], [-0.656, 8.263, 22.188], [-6.9, -2.282, 22.473], [-3.168, -0.107, 22.488], [-3.095, 1.85, 22.863], [-6.844, -0.317, 22.842]]}}], "notes_on_the_results": {"notes": ["in cells 1 and 2 one or more of the contact's atoms have at least four O neighbours, as in their oxide, which the mixed layer's thickness can miss; the barrier is that of this reacted interface", "in cells 1 and 2 the two interfaces together hold much more O than the semiconductor's formula gives, as the search could add and remove atoms; a real contact with less O to draw on could have another barrier", "at electron barriers under 0.27 eV the Fermi level is inside r²SCAN's own conduction band, whose electrons may hold the barrier up", "a negative interface energy may mean that the two crystals gain by reacting, or may come from where a free chemical potential was put in its range. The barrier is that of the arrangements found, and another search could give a different one", "the search could add or remove atoms at the chemical potentials given, as if from a reservoir, and the interface energy includes what that gained; had the two crystals been their only source, with pure elements left over, the same cells would give 2.30 J/m², or less if those elements reacted in turn"]}, "run_times": ["structure search with the learned potential PET-MAD, 2 runs (173 to 232 atoms): 895 to 1,075 s each on 16 vCPUs (AMD EPYC).", "r²SCAN relaxation in our DFT code, 2 runs (173 to 232 atoms): 742 to 1,002 s each on 16 vCPUs (Intel Xeon).", "r²SCAN single point in our DFT code (173 atoms): 1,115 s on 16 vCPUs (AMD EPYC).", "r²SCAN single point in our DFT code (232 atoms): 461 s on 16 vCPUs (Intel Xeon)."]}